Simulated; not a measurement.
{"formula": "Zr2ON2", "space_group": "P1", "property": "electric field gradients and quadrupole couplings", "method": {"name": "r²SCAN", "program": "dft", "known_error": "In our tests on 74 crystals, 83 quadrupole couplings of various elements lay typically 10% from the measured ones, and within 25% four times in five, though small ones can be far off."}, "notes": ["The gradients are for atoms at rest. Vzz is the tensor's principal value of largest size. A coupling is the size of eQVzz/h, for the isotope's tabulated quadrupole moment Q (Stone, IAEA, INDC(NDS)-0833, 2021). A site's number counts its element's sites in the structure's order.", "The remaining notes are on the crystal's structure and ground state.", "The gap in r²SCAN is typically 20 to 30% too narrow, by our tests."], "caution": "Some of these results are doubtful; see the notes after them.", "structure": {"cell": {"a": 8.777, "b": 8.783, "c": 8.789, "alpha": 109.38, "beta": 109.43, "gamma": 109.51}, "sites": [["Zr", "1a", 0, 0, 0], ["Zr", "1a", 0.0045, 0.5059, 0.4982], ["Zr", "1a", 0.0389, 0.284, 0.8259], ["Zr", "1a", 0.2165, 0.2504, 0.5342], ["Zr", "1a", 0.2356, 0.528, 0.28], ["Zr", "1a", 0.2524, 0.033, 0.7738], ["Zr", "1a", 0.2788, 0.8145, 0.0362], ["Zr", "1a", 0.4595, 0.7838, 0.7505], ["Zr", "1a", 0.4928, 0.5643, 0.0686], ["Zr", "1a", 0.5045, 0.0693, 0.5698], ["Zr", "1a", 0.5451, 0.2808, 0.3187], ["Zr", "1a", 0.7281, 0.7543, 0.5355], ["Zr", "1a", 0.7534, 0.0342, 0.2857], ["Zr", "1a", 0.765, 0.5344, 0.7858], ["Zr", "1a", 0.7864, 0.3156, 0.0325], ["Zr", "1a", 0.9705, 0.7929, 0.2544], ["O", "1a", 0.2855, 0.088, 0.0628], ["O", "1a", 0.4748, 0.4826, 0.2684], ["O", "1a", 0.4808, 0.3074, 0.5493], ["O", "1a", 0.4972, 0.8059, 0.5153], ["O", "1a", 0.5308, 0.7949, 0.0109], ["O", "1a", 0.7047, 0.5231, 0.0072], ["O", "1a", 0.7146, 0.7735, 0.8002], ["O", "1a", 0.9772, 0.2684, 0.5546], ["N", "1a", 0.0137, 0.2646, 0.058], ["N", "1a", 0.0208, 0.7631, 0.0198], ["N", "1a", 0.0238, 0.5799, 0.2955], ["N", "1a", 0.209, 0.7629, 0.7582], ["N", "1a", 0.2214, 0.9907, 0.5118], ["N", "1a", 0.2486, 0.5721, 0.0511], ["N", "1a", 0.2656, 0.5014, 0.5235], ["N", "1a", 0.2993, 0.3081, 0.8178], ["N", "1a", 0.5105, 0.0217, 0.3166], ["N", "1a", 0.5245, 0.0633, 0.8266], ["N", "1a", 0.7385, 0.2603, 0.2403], ["N", "1a", 0.7569, 0.8008, 0.3243], ["N", "1a", 0.787, 0.3001, 0.7701], ["N", "1a", 0.7911, 0.5463, 0.5565], ["N", "1a", 0.9779, 0.9986, 0.7421], ["N", "1a", 0.9891, 0.0496, 0.2523]], "relaxed_in": "r²SCAN", "starting_structure": "a calculated one from the Materials Project"}, "values": {"sites": {"Zr1": {"Vzz_1e21_V_per_m2": 12.1, "asymmetry": 0.78, "isotope": "91Zr", "quadrupole_coupling_size_MHz": 51.3, "highest_NQR_line_MHz": 14.1}, "Zr2": {"Vzz_1e21_V_per_m2": 9.97, "asymmetry": 0.68, "isotope": "91Zr", "quadrupole_coupling_size_MHz": 42.4, "highest_NQR_line_MHz": 11.8}, "Zr3": {"Vzz_1e21_V_per_m2": -8.35, "asymmetry": 0.08, "isotope": "91Zr", "quadrupole_coupling_size_MHz": 35.5, "highest_NQR_line_MHz": 10.7}, "Zr4": {"Vzz_1e21_V_per_m2": -8.57, "asymmetry": 0.65, "isotope": "91Zr", "quadrupole_coupling_size_MHz": 36.5, "highest_NQR_line_MHz": 10.2}, "Zr5": {"Vzz_1e21_V_per_m2": 12.1, "asymmetry": 0.56, "isotope": "91Zr", "quadrupole_coupling_size_MHz": 51.6, "highest_NQR_line_MHz": 14.7}, "Zr6": {"Vzz_1e21_V_per_m2": 12.8, "asymmetry": 0.28, "isotope": "91Zr", "quadrupole_coupling_size_MHz": 54.4, "highest_NQR_line_MHz": 16.1}, "Zr7": {"Vzz_1e21_V_per_m2": -5.34, "asymmetry": 0.26, "isotope": "91Zr", "quadrupole_coupling_size_MHz": 22.7, "highest_NQR_line_MHz": 6.73}, "Zr8": {"Vzz_1e21_V_per_m2": 7.1, "asymmetry": 0.91, "isotope": "91Zr", "quadrupole_coupling_size_MHz": 30.2, "highest_NQR_line_MHz": 8.11}, "Zr9": {"Vzz_1e21_V_per_m2": -12.4, "asymmetry": 0.89, "isotope": "91Zr", "quadrupole_coupling_size_MHz": 52.6, "highest_NQR_line_MHz": 14.2}, "Zr10": {"Vzz_1e21_V_per_m2": -9.63, "asymmetry": 0.58, "isotope": "91Zr", "quadrupole_coupling_size_MHz": 41.0, "highest_NQR_line_MHz": 11.6}, "Zr11": {"Vzz_1e21_V_per_m2": -9.05, "asymmetry": 0.76, "isotope": "91Zr", "quadrupole_coupling_size_MHz": 38.5, "highest_NQR_line_MHz": 10.6}, "Zr12": {"Vzz_1e21_V_per_m2": 5.71, "asymmetry": 0.85, "isotope": "91Zr", "quadrupole_coupling_size_MHz": 24.3, "highest_NQR_line_MHz": 6.59}, "Zr13": {"Vzz_1e21_V_per_m2": 14.4, "asymmetry": 0.36, "isotope": "91Zr", "quadrupole_coupling_size_MHz": 61.4, "highest_NQR_line_MHz": 18.0}, "Zr14": {"Vzz_1e21_V_per_m2": 13.3, "asymmetry": 0.01, "isotope": "91Zr", "quadrupole_coupling_size_MHz": 56.7, "highest_NQR_line_MHz": 17.0}, "Zr15": {"Vzz_1e21_V_per_m2": 8.49, "asymmetry": 0.98, "isotope": "91Zr", "quadrupole_coupling_size_MHz": 36.1, "highest_NQR_line_MHz": 9.59}, "Zr16": {"Vzz_1e21_V_per_m2": -7.2, "asymmetry": 0.2, "isotope": "91Zr", "quadrupole_coupling_size_MHz": 30.7, "highest_NQR_line_MHz": 9.12}, "O1": {"Vzz_1e21_V_per_m2": 1.93, "asymmetry": 0.73, "isotope": "17O", "quadrupole_coupling_size_MHz": 1.19, "highest_NQR_line_MHz": 0.33}, "O2": {"Vzz_1e21_V_per_m2": -1.93, "asymmetry": 0.57, "isotope": "17O", "quadrupole_coupling_size_MHz": 1.2, "highest_NQR_line_MHz": 0.339}, "O3": {"Vzz_1e21_V_per_m2": 1.78, "asymmetry": 0.7, "isotope": "17O", "quadrupole_coupling_size_MHz": 1.1, "highest_NQR_line_MHz": 0.306}, "O4": {"Vzz_1e21_V_per_m2": 1.72, "asymmetry": 0.64, "isotope": "17O", "quadrupole_coupling_size_MHz": 1.07, "highest_NQR_line_MHz": 0.299}, "O5": {"Vzz_1e21_V_per_m2": 1.55, "asymmetry": 0.94, "isotope": "17O", "quadrupole_coupling_size_MHz": 0.959, "highest_NQR_line_MHz": 0.256}, "O6": {"Vzz_1e21_V_per_m2": 2.32, "asymmetry": 0.51, "isotope": "17O", "quadrupole_coupling_size_MHz": 1.43, "highest_NQR_line_MHz": 0.411}, "O7": {"Vzz_1e21_V_per_m2": 1.68, "asymmetry": 0.64, "isotope": "17O", "quadrupole_coupling_size_MHz": 1.04, "highest_NQR_line_MHz": 0.292}, "O8": {"Vzz_1e21_V_per_m2": 2.1, "asymmetry": 0.49, "isotope": "17O", "quadrupole_coupling_size_MHz": 1.3, "highest_NQR_line_MHz": 0.373}, "N1": {"Vzz_1e21_V_per_m2": 1.53, "asymmetry": 0.67, "Vzz_axis": "at 64° to its shortest bond (to Zr)", "isotope": "14N", "quadrupole_coupling_size_MHz": 0.757, "highest_NQR_line_MHz": 0.695}, "N2": {"Vzz_1e21_V_per_m2": 1.27, "asymmetry": 0.59, "Vzz_axis": "at 65° to its shortest bond (to Zr)", "isotope": "14N", "quadrupole_coupling_size_MHz": 0.627, "highest_NQR_line_MHz": 0.562}, "N3": {"Vzz_1e21_V_per_m2": -1.02, "asymmetry": 0.92, "Vzz_axis": "at 28° to its shortest bond (to Zr)", "isotope": "14N", "quadrupole_coupling_size_MHz": 0.505, "highest_NQR_line_MHz": 0.495}, "N4": {"Vzz_1e21_V_per_m2": 1.41, "asymmetry": 0.51, "Vzz_axis": "at 32° to its shortest bond (to Zr)", "isotope": "14N", "quadrupole_coupling_size_MHz": 0.695, "highest_NQR_line_MHz": 0.61}, "N5": {"Vzz_1e21_V_per_m2": 1.35, "asymmetry": 0.79, "Vzz_axis": "at 62° to its shortest bond (to Zr)", "isotope": "14N", "quadrupole_coupling_size_MHz": 0.669, "highest_NQR_line_MHz": 0.633}, "N6": {"Vzz_1e21_V_per_m2": 1.6, "asymmetry": 0.49, "Vzz_axis": "at 74° to its shortest bond (to Zr)", "isotope": "14N", "quadrupole_coupling_size_MHz": 0.789, "highest_NQR_line_MHz": 0.689}, "N7": {"Vzz_1e21_V_per_m2": 0.88, "asymmetry": 0.94, "Vzz_axis": "at 58° to its shortest bond (to Zr)", "isotope": "14N", "quadrupole_coupling_size_MHz": 0.436, "highest_NQR_line_MHz": 0.429}, "N8": {"Vzz_1e21_V_per_m2": 1.58, "asymmetry": 0.96, "Vzz_axis": "at 72° to its shortest bond (to Zr)", "isotope": "14N", "quadrupole_coupling_size_MHz": 0.78, "highest_NQR_line_MHz": 0.773}, "N9": {"Vzz_1e21_V_per_m2": 1.27, "asymmetry": 0.32, "Vzz_axis": "at 68° to its shortest bond (to Zr)", "isotope": "14N", "quadrupole_coupling_size_MHz": 0.627, "highest_NQR_line_MHz": 0.52}, "N10": {"Vzz_1e21_V_per_m2": 1.16, "asymmetry": 0.9, "Vzz_axis": "at 36° to its shortest bond (to Zr)", "isotope": "14N", "quadrupole_coupling_size_MHz": 0.571, "highest_NQR_line_MHz": 0.557}, "N11": {"Vzz_1e21_V_per_m2": -1.18, "asymmetry": 0.34, "Vzz_axis": "at 45° to its shortest bond (to Zr)", "isotope": "14N", "quadrupole_coupling_size_MHz": 0.583, "highest_NQR_line_MHz": 0.487}, "N12": {"Vzz_1e21_V_per_m2": 1.42, "asymmetry": 0.54, "Vzz_axis": "at 79° to its shortest bond (to Zr)", "isotope": "14N", "quadrupole_coupling_size_MHz": 0.703, "highest_NQR_line_MHz": 0.622}, "N13": {"Vzz_1e21_V_per_m2": -1.17, "asymmetry": 0.75, "Vzz_axis": "at 26° to its shortest bond (to Zr)", "isotope": "14N", "quadrupole_coupling_size_MHz": 0.58, "highest_NQR_line_MHz": 0.544}, "N14": {"Vzz_1e21_V_per_m2": -1.04, "asymmetry": 0.69, "Vzz_axis": "at 74° to its shortest bond (to Zr)", "isotope": "14N", "quadrupole_coupling_size_MHz": 0.515, "highest_NQR_line_MHz": 0.476}, "N15": {"Vzz_1e21_V_per_m2": 1.55, "asymmetry": 0.43, "Vzz_axis": "at 80° to its shortest bond (to Zr)", "isotope": "14N", "quadrupole_coupling_size_MHz": 0.765, "highest_NQR_line_MHz": 0.657}, "N16": {"Vzz_1e21_V_per_m2": 1.54, "asymmetry": 0.51, "Vzz_axis": "at 62° to its shortest bond (to Zr)", "isotope": "14N", "quadrupole_coupling_size_MHz": 0.762, "highest_NQR_line_MHz": 0.668}}}, "ground_state": {"method": "r²SCAN", "program": "dft", "energy_above_hull_meV_per_atom": 6, "magnetic_order": "none"}, "notes_on_the_results": {"notes": ["By Löwdin's projections, N15's p orbital along the axis of Vzz holds 1.41 electrons, and the two across it 1.44 each on average; N6's p orbital along the axis of Vzz holds 1.41 electrons, and the two across it 1.44 each on average; N8's p orbital along the axis of Vzz holds 1.41 electrons, and the two across it 1.44 each on average. These counts move charge from anions to cations, so they compare only between sites with like neighbours, and to about 0.03 electron. In our tests an imbalance of under 0.2 electron followed the gradient poorly.", "Where the asymmetry is near 1, Vzz's sign and axis say little.", "The remaining notes are on the crystal's structure and ground state.", "The crystal lies 6 meV per atom above another structure of this formula, one from the Materials Project in space group P1 too but with its atoms arranged differently."]}, "run_times": {"this_property": ["r²SCAN single point with electric field gradients (40 atoms, 96 k-points): 58 s on 16 vCPUs (AMD EPYC).", "r²SCAN single point (40 atoms, 96 k-points): 2.6 min on 16 vCPUs (Intel Xeon).", "Together these used 57 vCPU-minutes."]}}